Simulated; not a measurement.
{"formula": "Sc2SnPo4", "space_group": "C2/m", "property": "relaxed structure and formation energy", "method": {"name": "r²SCAN+rVV10", "program": "our DFT code", "known_error": "On compounds with a large volume per atom in our tests, it missed measured formation enthalpies by 0.06 eV per atom and volumes by 1.7% on average."}, "notes": ["A learned potential took the relaxation's first steps, and DFT finished it. No distortion of lower symmetry was looked for, except any that an order of spins or orbitals brings, so the crystal may be unstable against one.", "The values with spin–orbit coupling rest on a further run, with no atom moved. All the others leave it out. In our tests on six compounds, our DFT code and VASP differed by 0.01 eV per atom on average in the coupling's effect on the formation energy. The states at the Fermi level that it has with the coupling are averaged over about 0.1 eV.", "The hull is built from a list of measured and predicted phases of these elements, in the same method. Most of those were relaxed by a learned potential and then loosely by DFT, which in a few left the potential's cell as it was.", "In our tests the cohesive energies of 22 transition metals missed by 0.4 eV per atom on average, and a compound carries its elements' errors in proportion.", "Without spin–orbit coupling, which lowers free atoms of Tl, Pb, Bi and Po, the cohesive energy is too high.", "The density takes Po's mass number as 209.", "A label such as Po1 counts that element's sites, in the structure's order.", "Our list of phases has no other structure of this formula, so none was compared.", "Nearly all the compounds of Po from which the hull is built are copies of like elements' compounds, so a missing competing phase is likelier than usual.", "Polonium has no stable isotope, so this crystal is radioactive.", "Without spin–orbit coupling, the gap in r²SCAN+rVV10 of a compound of Pb, Bi or Po can be far wider than the real one, as it is in PbTe and Bi₂Te₃.", "With spin–orbit coupling a gap in r²SCAN+rVV10 is usually too narrow, so it needn't be nearer the real one than the gap without."], "caution": "Some of these results are doubtful; see the notes after them.", "structure": {"cell": {"a": 16.433, "b": 4.294, "c": 7.424, "beta": 115.01}, "sites": [["Sc", "4i", 0.2545, 0, 0.2794], ["Sn", "2a", 0, 0, 0], ["Po", "4i", 0.1252, 0, 0.4715], ["Po", "4i", 0.358, 0, 0.0226]], "relaxed_in": "r²SCAN+rVV10", "before_relaxation": {"source": "a guess, made by putting other elements into another crystal's structure, with its cell estimated from like compounds, by learned potentials and a fit to DFT's volumes", "space_group": "C2/m", "cell": {"a": 16.721, "b": 4.328, "c": 7.462, "beta": 114.27}, "sites": [["Sc", "4i", 0.254, 0, 0.2807], ["Sn", "2a", 0, 0, 0], ["Po", "4i", 0.1279, 0, 0.4747], ["Po", "4i", 0.3546, 0, 0.0159]]}}, "values": {"formation_energy_eV_per_atom": -0.793, "energy_above_hull_meV_per_atom": 45, "cohesive_energy_eV_per_atom": 3.89, "band_gap_eV": 0.11, "gap_is_direct": false, "least_direct_gap_eV": 0.6, "density_g_per_cm3": 7.31, "volume_Å3_per_atom": 33.91, "magnetic_order": "none", "formation_energy_with_spin_orbit_eV_per_atom": -0.689, "band_gap_with_spin_orbit_eV": 0.0, "states_at_fermi_level_with_spin_orbit_per_eV_per_atom": 0.1, "dimensions_of_bonding": 3, "is_polar": false, "nearest_neighbours_Å": {"Sc–Po": 2.97, "Sn–Po": 3.22}, "neighbours": {"Sc": "6 Po at 2.97 to 3.09 Å [octahedron, angles 82 to 97°]", "Sn": "6 Po (2 at 3.22 and 4 at 3.23 Å) [octahedron, angles 83 to 97°]", "Po1": "3 Sc (2 at 2.97 and 1 at 3.02 Å) and 1 Sn at 3.22 Å", "Po2": "3 Sc (1 at 3.04 and 2 at 3.09 Å) and 2 Sn at 3.23 Å"}, "shortest_distances_of_other_pairs_Å": {"Sc–Sn": 3.8, "Sc–Sc": 3.97}, "lowest_mixture_of_other_formulas": [{"formula": "Sc2Po3", "space_group": "P-1", "share_of_atoms": 0.714, "formation_energy_eV_per_atom": -1.115, "structure_is_by_analogy": true}, {"formula": "SnPo", "space_group": "R3m", "share_of_atoms": 0.286, "formation_energy_eV_per_atom": -0.147, "structure_is_by_analogy": true}], "energy_above_that_mixture_meV_per_atom": 45}, "repeats": [{"of": "relaxation and ground state", "report": ["VASP relaxed Sc₂SnPo₄ again in r²SCAN+rVV10, from our DFT code's structure but with its own starting spins, with VASP's own PAW files and energies of the elements. Our DFT code's values are in brackets.", "It has space group C2/m, with a = 16.429 Å (16.433 Å), b = 4.302 Å (4.294 Å), c = 7.419 Å (7.424 Å), β = 114.91° (115.01°), and no atom shifted by more than 0.014 Å within the cell.", "Formation energy: −0.799 eV per atom (−0.793).", "Volume: 33.97 Å³ per atom (33.91).", "Gap: 0.10 eV (0.11)."], "run_times": {"this_calculation": ["The learned potential PET-OMat, finite-difference Hessian to precondition DFT's relaxation (7 atoms): 7 s on 4 vCPUs (AMD EPYC)."]}}], "notes_on_the_results": {"notes": ["With a gap as narrow as this crystal's, r²SCAN+rVV10 can put the wrong valley lowest, as it does in Ge.", "The formation energy is relative to hcp Sc (ferromagnetic in r²SCAN+rVV10, unlike the real metal; the moments lower that metal by about 40 meV per Sc atom), grey Sn and simple cubic Po.", "The relaxed crystal is itself among the listed phases, one built by analogy with a form of Sc₂SnTe₄.", "No moments survive from a start with parallel spins.", "The band gap is indirect, from the zone-boundary point k = (1, 0, 0) to the zone-boundary point k = (0.5, 0.5, −0.5). The least direct gap lies at a point near k = (0.89, 0, −0.3). Here k is in the reciprocal axes of the conventional cell.", "With spin–orbit coupling it has no gap, as the valence and conduction bands overlap by at least 0.25 eV."]}, "run_times": {"relaxation_and_ground_state": ["The learned potential PET-MAD, first guess at the structure, which DFT may not use (7 atoms): 12 s on 4 vCPUs (AMD EPYC).", "Our DFT code, r²SCAN+rVV10 single point, 6 runs (7 atoms): from 13 s (48 k-points, light settings) to 63 s (48 k-points, spin-polarised) on 4 vCPUs (Intel Xeon), summing to 3.5 min.", "Our DFT code, r²SCAN+rVV10 relaxation (7 atoms, 80 k-points, 17 steps): 2.2 min on 16 vCPUs (Intel Xeon).", "Our DFT code, r²SCAN+rVV10 single point with band energies (7 atoms, 120 k-points, bands at 138 k-points): 16 s on 16 vCPUs (Intel Xeon).", "Our DFT code, r²SCAN+rVV10 single point with band energies, 3 runs (7 atoms, 120 k-points): from 27 s (bands at 10 k-points) to 40 s (bands at 29 k-points) on 4 vCPUs (Intel Xeon), summing to 1.7 min.", "Our DFT code, r²SCAN+rVV10+SOC single point with band energies (7 atoms, 48 k-points, bands at 11 k-points): 56 s on 16 vCPUs (Intel Xeon).", "Our DFT code, r²SCAN+rVV10+SOC single point with density of states (7 atoms, 80 k-points, 640-point k-mesh for the density of states): 4.4 min on 16 vCPUs (Intel Xeon).", "Together these used 2.4 vCPU-hours."]}}